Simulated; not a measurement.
{"formula": "NpIn7", "space_group": "Fm-3m", "property": "relaxed structure and formation energy", "method": {"name": "r²SCAN", "program": "dft", "known_error": "On compounds of Pa to Cm in our tests, with or without rVV10, it missed over 50 measured formation enthalpies by 0.07 to 0.08 eV per atom and 147 volumes by 2.2% on average."}, "notes": ["A learned potential took the relaxation's first steps, and DFT finished it. No distortion of lower symmetry was looked for, except any that an order of spins or orbitals brings, so the crystal may be unstable against one.", "The hull is built from a list of measured and predicted phases of these elements, in the same method. Most of those were relaxed by a learned potential and then loosely by DFT, which in a few left the potential's cell as it was.", "In our tests the cohesive energies of Th to Cm missed by up to 1 eV per atom.", "The states at the Fermi level are averaged over about 0.1 eV.", "A label such as In1 counts that element's sites, in the structure's order.", "Our list of phases has no other structure of this formula, so none was compared.", "A partly filled 5f shell has several states in r²SCAN, and a calculation can end in one that is up to 0.1 eV per atom above the lowest, with another gap and another ranking of the magnetic orders. In our tests, r²SCAN's volumes for metals with moments on uranium, plutonium or americium ran from 6% too small to 15% too large.", "The moments on neptunium are the spins alone, without the orbital moment, which opposes the spin and is usually as large or larger. The real moments on neptunium, and their order, may be quite different, and in many such metals they vanish.", "Neptunium has no stable isotope, so this crystal is radioactive.", "DFT can miss strong correlation in the 5f bands of neptunium, so the real states at the Fermi level may be quite different.", "r²SCAN can give a metal moments that are too large, or that the real one lacks, and can choose the wrong order."], "caution": "Some of these results are doubtful; see the notes after them.", "structure": {"cell": {"a": 9.4}, "sites": [["Np", "4a", 0, 0, 0], ["In", "4b", 0.5, 0.5, 0.5], ["In", "24d", 0, 0.25, 0.25]], "relaxed_in": "r²SCAN", "before_relaxation": {"source": "a calculated one from the Alexandria database", "space_group": "Fm-3m", "cell": {"a": 9.397}, "sites": [["Np", "4a", 0, 0, 0], ["In", "4b", 0.5, 0.5, 0.5], ["In", "24d", 0, 0.25, 0.25]]}}, "values": {"formation_energy_eV_per_atom": -0.17, "energy_above_hull_meV_per_atom": null, "cohesive_energy_eV_per_atom": 2.81, "band_gap_eV": 0.0, "states_at_fermi_level_per_eV_per_atom": 0.53, "unenhanced_sommerfeld_coefficient_mJ_per_K2_per_mol_of_atoms": 1.25, "density_g_per_cm3": 8.32, "volume_Å3_per_atom": 25.96, "magnetic_order": "antiferromagnetic", "kind_of_order_is_decided_in_this_method": false, "net_moment_μB_per_formula_unit": 0.0, "formation_energy_with_spin_orbit_eV_per_atom": -0.153, "band_gap_with_spin_orbit_eV": 0.0, "states_at_fermi_level_with_spin_orbit_per_eV_per_atom": null, "dimensions_of_bonding": 3, "is_polar": false, "nearest_neighbours_Å": {"In–In": 3.32, "Np–In": 3.32}, "neighbours": {"Np": "12 In at 3.32 Å [cuboctahedron]", "In1": "12 In at 3.32 Å [cuboctahedron]", "In2": "2 Np at 3.32 Å and 10 In at 3.32 Å [cuboctahedron]"}, "lowest_mixture_of_other_formulas": null, "energy_above_that_mixture_meV_per_atom": null}, "notes_on_the_results": {"notes": ["The values with spin–orbit coupling rest on a further run, with no atom moved and the spins started along c. All the others leave it out. With Pa to Cm we haven't tested the coupling's effect on the formation energy against measurement, and it can differ much between functionals and between programs. Its states at the Fermi level have no value with spin–orbit coupling, since the further runs, on their own k-points, don't agree well enough with the ground state.", "The formation energy is relative to α-Np and tetragonal In.", "The relaxed crystal is itself among the listed phases, one from Alexandria.", "In its magnetic order, a distortion strains the crystal by up to 0.4%, which is averaged out in the structure that is given.", "Its orders lie further apart than couplings of spins could put them, mostly by their fillings of the 5f orbitals, so the order is in doubt."]}, "run_times": {"relaxation_and_ground_state": ["The learned potential PET-OMat, first guess at the structure, which DFT may not use (8 atoms): 8 s on 4 vCPUs (Intel Xeon).", "r²SCAN single point, 2 runs (8 atoms, spin-polarised): 17 s (4×4×4 k-mesh) and 46 s (6×6×6 k-mesh, light settings) on 4 vCPUs (Intel Xeon).", "r²SCAN single point, 3 runs (16 atoms, 108 k-points, spin-polarised, light settings): 14 to 47 s each on 16 vCPUs, summing to 88 s.", "r²SCAN relaxation, 5 runs (spin-polarised): from 28 s (8 atoms, 6×6×6 k-mesh, 5 steps) to 3.3 min (16 atoms, 256 k-points, 4 steps) on 16 vCPUs (Intel Xeon), summing to 8.2 min.", "r²SCAN single point with band energies (16 atoms, 256 k-points, bands at 68 k-points, spin-polarised): 61 s on 16 vCPUs (Intel Xeon).", "r²SCAN single point with density of states (16 atoms, 49 k-points, 392-point k-mesh for the density of states, spin-polarised): 23 s on 16 vCPUs (Intel Xeon).", "r²SCAN+SOC single point with density of states (16 atoms, 49 k-points, 392-point k-mesh for the density of states): 21 min on 16 vCPUs (Intel Xeon).", "Together these used 8.7 vCPU-hours."]}}